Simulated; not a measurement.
{"formula": "YPdPt2", "space_group": "P4/mmm", "property": "surface energy and work function", "of": {"face": "(1 0 0)", "termination": "half a plane of PdPt, with YPt at 2.03 Å beneath it as cut"}, "method": {"name": "r²SCAN on a slab", "program": "dft", "known_error": "In our r²SCAN tests, work functions were 0.2 eV too low on average and up to 0.7 (37 faces of 16 crystals), and five elements' mean surface energies within 21% of measurement; compounds' are untested."}, "notes": ["The surface stress is rough: in our test on one face of a metal, it went from 0.8 to 1.9 N/m with the mesh and the thickness.", "The cut leaves half of one plane on each side, and a face that ends in a whole plane can have very different values.", "The cut breaks 23.7 Pd–Pt (2.91 Å), 11.8 Pt–Pt (2.87 Å), 11.8 Y–Pd (2.87 Å) and 11.8 Y–Pt (2.91 Å) bonds per nm², for the two new faces together.", "The slab is bare and stoichiometric. A learned potential (PET-OMat) chose its cut and starting positions, from which r²SCAN relaxed it. A reconstruction may have been missed, and no other thickness was tried.", "The values leave out spin–orbit coupling."], "structure": {"cell": {"a": 4.066, "c": 4.159}, "sites": [["Y", "1a", 0, 0, 0], ["Pd", "1c", 0.5, 0.5, 0], ["Pt", "2e", 0, 0.5, 0.5]], "relaxed_in": "r²SCAN", "starting_structure": "a calculated one from the Alexandria database", "slab": {"atoms": 32, "thickness_A": 16.3, "surface_cell": {"a": 5.82, "b": 5.82, "gamma": 88.7}}}, "values": {"surface_energy_J_per_m2": 1.87, "work_function_eV": 4.49, "tensile_surface_stress_averaged_over_directions_N_per_m": 0.6, "outer_atoms_move_out_from_slab_middle_A": {"Pd": -0.19, "Pt": -0.28}}, "ground_state": {"method": "r²SCAN", "program": "dft", "energy_above_hull_meV_per_atom": 0, "magnetic_order": "none"}, "notes_on_the_results": {"notes": ["Another cut of this face gives 1.79 J/m², as the mean of its two sides."]}, "run_times": {"this_property": ["The learned potential PET-OMat, first guess at the structure, which DFT may not use (4 atoms): 8 s on 4 vCPUs (AMD EPYC).", "The learned potential PET-OMat, screening and relaxations of candidate slabs, 3 runs (at most 112 atoms): from 22 s (1 face) to 61 s (13 faces) on 16 vCPUs (Intel Xeon), summing to 1.9 min.", "r²SCAN relaxation in a fixed cell, 5 runs (cell with vacuum): from 17 s (16 atoms, 81 k-points, 4 steps) to 40 s (32 atoms, 49 k-points, 4 steps) on 16 vCPUs (AMD EPYC), summing to 2.2 min.", "r²SCAN single point, 6 runs: from 12 s (8 atoms, 1,600 k-points) to 46 s (32 atoms, 100 k-points, cell with vacuum) on 16 vCPUs (AMD EPYC), summing to 2.9 min.", "r²SCAN single point, 4 runs: from 9 s (4 atoms, 3,136 k-points) to 63 s (4 atoms, 2,800 k-points) on 4 vCPUs (AMD EPYC), summing to 2.1 min.", "Together these used 2.0 vCPU-hours.", "These runs were for 5 cuts of its faces together."]}}